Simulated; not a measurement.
{"formula": "Fe6PdPt", "space_group": "Cmmm", "property": "magnetic moments under pressure", "method": {"name": "r²SCAN, from cells of slightly less and more volume with the shape and atoms relaxed, at 0 K", "program": "dft", "known_error": "In our tests of r²SCAN on three strongly magnetic metals, the net moment's fall with pressure was within 12% of the measured one in two of them, but three times too small in YFe₂, and in 29 crystals whose d ln m/d ln V was 1 or more, another meta-GGA found no magnetic order in half, and typically differed by a factor of two in the rest."}, "notes": ["The values leave out spin–orbit coupling.", "The remaining notes are on the crystal's structure and ground state.", "r²SCAN puts the magnetic metals Cr, Fe and Co too low in energy beside many of their compounds, so one that has been made can seem unstable, most of all where that element is among its competing phases.", "r²SCAN can give a metal moments that are too large, or that the real one lacks, and can choose the wrong order."], "values": {"log_moment_slope_with_log_volume": 0.37, "hydrostatic_bulk_modulus_GPa": 186}, "structure": {"cell": {"a": 6.295, "b": 8.128, "c": 4.059}, "sites": [["Fe", "4e", 0.25, 0.25, 0], ["Fe", "4h", 0.2496, 0, 0.5], ["Fe", "4j", 0, 0.2497, 0.5], ["Pd", "2a", 0, 0, 0], ["Pt", "2b", 0.5, 0, 0]], "relaxed_in": "r²SCAN", "starting_structure": "a calculated one from the Alexandria database"}, "ground_state": {"method": "r²SCAN", "program": "dft", "energy_above_hull_meV_per_atom": 61, "magnetic_order": "ferromagnetic"}, "notes_on_the_results": {"notes": ["With 2% less and more volume (steps of 0.02 in ln V), and the shape and atoms relaxed, in the same magnetic order, the pressure changes by +3.88 and −3.55 GPa, which is a bulk modulus of 186 GPa. Each 1% of volume changes a by 0.41%, b by 0.30% and c by 0.28%.", "The integral of the spin density's size, which is 2.53 μB per atom, changes by −0.76% when squeezed and by +0.71% when stretched, so d ln m/d ln V is 0.37. The net moment changes by −0.103 and +0.091 μB per formula unit."]}, "run_times": {"this_property": ["r²SCAN relaxation in a fixed cell, 8 runs (8 atoms, 900 k-points, spin-polarised): from 14 s to 44 s (both of those: 1 step) on 16 vCPUs, summing to 4.0 min."]}}